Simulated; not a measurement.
{"formula": "Sr3PN", "space_group": "Pm-3m", "property": "band gap under pressure", "method": {"name": "r²SCAN+rVV10, from cells of slightly less and more volume with the shape and atoms relaxed, at 0 K", "program": "dft", "known_error": "In our tests of r²SCAN on nine mostly stiff crystals without moments, the gap's dE/d ln V was on average 1.0 eV from the measured one and its dE/dP 7 meV per GPa, though a soft crystal's error per GPa can be many times that."}, "caution": "The crystal's structure or ground state is in some doubt; see the notes after the results.", "values": {"gap_slope_with_pressure_meV_per_GPa": -45.2, "gap_slope_with_log_volume_eV": 2.5, "least_direct_gap_slope_with_log_volume_eV": 2.5, "hydrostatic_bulk_modulus_GPa": 55.4}, "structure": {"cell": {"a": 5.03}, "sites": [["Sr", "3c", 0, 0.5, 0.5], ["P", "1a", 0, 0, 0], ["N", "1b", 0.5, 0.5, 0.5]], "relaxed_in": "r²SCAN+rVV10", "starting_structure": "a calculated one from the Materials Project"}, "ground_state": {"method": "r²SCAN+rVV10", "program": "dft", "energy_above_hull_meV_per_atom": 61, "band_gap_eV": 0.76, "magnetic_order": "none"}, "notes_on_the_results": {"notes": ["With 2% less and more volume (steps of 0.02 in ln V), and the shape and atoms relaxed, the pressure changes by +1.15 and −1.06 GPa, which is a bulk modulus of 55.4 GPa.", "The r²SCAN+rVV10 gap changes by −52 meV when squeezed and by +49 meV when stretched, so dE/d ln V is 2.50 eV and dE/dP is −45.2 meV per GPa.", "The gap stays direct, so the least direct gap has nearly the same slope.", "The remaining notes are on the crystal's structure and ground state.", "The crystal lies 61 meV per atom above another structure of this formula, one from our own calculations in space group Pnma.", "At its size, the gap in r²SCAN+rVV10 is typically 20 to 40% too narrow, by our tests, and can be under half the real one."]}, "run_times": {"this_property": ["r²SCAN+rVV10 relaxation in a fixed cell, 3 runs (5 atoms, 500 k-points, 1 step): 8 to 9 s each on 4 vCPUs (AMD EPYC), summing to 26 s.", "r²SCAN+rVV10 single point with band energies, 3 runs (5 atoms, 256 k-points, bands at 14 k-points): 6 to 7 s each on 4 vCPUs (AMD EPYC), summing to 20 s.", "Together these used 3.1 vCPU-minutes."]}}